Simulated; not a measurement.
{"stack_from_the_bottom_up": "Ru(0001) | Al(111)", "subject": "The electrical resistance and the adhesion of a clean, sharp join of two conductors, as at the floor of a via in a chip's wiring.", "series": ["Sharp joins with Ru(0001) (what changes is the other conductor, and with it the match of the lattices)", "Sharp joins with Al(111) (what changes is the other conductor, and with it the match of the lattices)"], "method": {"structure": "Plane-wave PAW r²SCAN in our DFT code, at 0 K, with a smooth cutoff centred on 450 eV and no spin–orbit coupling. The slab has 40 atoms and 26 Å², with vacuum beyond it and a dipole correction. Its crystals share one plane lattice, at which each bulk was relaxed along the normal. Each lead's outer planes keep that bulk's spacing, and the upper ones move as one block. The rest was relaxed with 28 k-points in the plane and 0.2 eV of Gaussian smearing, without spin.", "search": "The learned potentials PET-MAD-XS and PET-MAD proposed forms, in 360 relaxations and short anneals. Those varied each crystal's translation and twin, and the number of each lead's atoms at its face (by whole formula units), which come from or go to its bulk. 2 of 2 independent searches ended within 0.01 J/m² of PET-MAD's lowest. r²SCAN relaxed 6 forms, and the lowest that kept both leads' crystals whole is given. The faces, their terminations and orientation, and the repeat were chosen, and not searched. The interfaces were kept sharp, so mixing and reaction weren't tried.", "resistance": "Landauer transmission at zero bias between two semi-infinite perfect crystals, from plane-wave PAW DFT in our DFT code, in r²SCAN, PBEsol and LAK (the meta-GGA of Lebeda, Aschebrock and Kümmel), all on one structure. The junction's potential comes from a slab of 76 atoms, with about 15 Å or more of each crystal, k-points that span 38 Å or more, a Gaussian smearing of 0.1 eV and no search for lower electronic states. Each crystal's potential comes from a bulk run of its own. The plane waves fade out smoothly around 450 eV in r²SCAN, 360 eV in PBEsol and 570 eV in LAK. The conductance per area, G, is averaged over the electrons' energies at 300 K, with the atoms at rest, and is summed over 1,231 inequivalent k-points in r²SCAN, which the program refined. With G₁ and G₂ the perfect crystals' ballistic conductances, the specific resistance is 1/G − (1/G₁ + 1/G₂)/2, a formula that takes the arriving electrons' directions to be randomised. 1 fΩ m² is 10⁻¹⁵ Ω m².", "adhesion": "The work of adhesion parts two materials. A bare lead is left with a perfect, pure face, for which any atoms come from or go to its bulk. Each half keeps the stack's plane lattice, and was shaken and relaxed by r²SCAN, with no search for reconstructions. The energies are single points with 66 k-points and 0.15 eV of smearing, extrapolated to none, each with a search for lower electronic states, which tries other magnetic orders in r²SCAN only. PBEsol and RPBE use r²SCAN's structures, scaled evenly to their own mean volume of the two leads."}, "checks_and_errors": {"resistance": "This method missed its lab check. On sharp joins of 27 pairs of elemental metals, the main method differed from the resistances measured in cold, mostly sputtered multilayers by a factor of 1.8 on average, with 16 too high, and several off by over threefold. A magnet counted by a quarter of the sum of its two spins' resistances. Without the 4 pairs that mix most in those samples the mean factor was 1.6. Where two pairs' measurements differ by over 75%, it ordered them rightly 83% of the time. Through a layer of h-BN it was many orders of magnitude under the one measurement, whose transferred sheet may not have been in clean contact. We found no usable measurement for a conducting liner, a residue or a compound's join. As a second code, SIESTA with TBtrans repeated 88 of our smaller junctions in PBEsol, on the same structures and by the same formula. Of those, 53 had a liner or residue, and 81 were drawn at random. It gave no result on 2 more. It hadn't finished 2 more. Our DFT code's whole resistance differed from SIESTA's by a median 1.9%, and by at most 17%.", "adhesion": "Works of adhesion missed our lab check, on 12 similar pairs, nearly all with Cu. Clean cells at 0 K differed from the measurements, most of which were made hot, by 99% of their size on average (10 too high).", "our_tests_of_these_stacks": "In 12 stacks, longer leads with refined k-points moved the resistance by under 4%, but by 9% through graphene. In eight, denser k-points moved the work by under 1%. Relaxing 4 Å more of each lead moved the work by up to 3%, and the resistance by up to 4% in six joins and by 5, 9 and 21% through three crystalline films. In 12 joins drawn at random, a search of twice the effort from another seed found a form over 0.01 J/m² lower once, by 0.02 J/m². Another orientation can change both values far more.", "limits": "A real join is often rough, mixed or contaminated. A small repeat has no widely spaced misfit dislocations, and fixes the crystals' orientation and strain."}, "layers_in_r²SCAN": {"lower Ru": {"crystal": "hcp", "surface_cells": 4, "principal_strains_in_the_plane_percent": [2.2, 2.2], "strain_along_the_normal_percent": -1.2}, "upper Al": {"crystal": "fcc", "surface_cells": 4, "principal_strains_in_the_plane_percent": [-2.1, -2.1], "strain_along_the_normal_percent": 1.7, "least_angle_between_its_closest_rows_and_those_of_the_crystal_below_deg": 0}, "atoms_added_to_the_lower_and_the_upper_lead's_perfect_face": [0, 0]}, "resistance": {"by_method": {"r²SCAN": {"specific_resistance_fOhm_m2": 1.15, "conductance_per_fOhm_m2": 0.5558, "perfect_crystal's_ballistic_conductance_per_fOhm_m2": {"lower Ru": 1.66, "upper Al": 1.45}, "percent_of_channels_reflected": {"lower Ru": 66.6, "upper Al": 61.6}, "percent_that_must_reflect_for_want_of_a_channel_at_the_same_wavevector_of_this_cell": {"lower Ru": 18.0, "upper Al": 6.0}, "program's_estimate_of_the_k_sum's_error_in_the_conductance_percent": 0.8}, "PBEsol": {"specific_resistance_fOhm_m2": 1.12, "conductance_per_fOhm_m2": 0.5721, "perfect_crystal's_ballistic_conductance_per_fOhm_m2": {"lower Ru": 1.65, "upper Al": 1.52}, "percent_of_channels_reflected": {"lower Ru": 65.4, "upper Al": 62.4}, "percent_that_must_reflect_for_want_of_a_channel_at_the_same_wavevector_of_this_cell": {"lower Ru": 17.0, "upper Al": 9.0}, "program's_estimate_of_the_k_sum's_error_in_the_conductance_percent": 0.7}, "LAK": {"specific_resistance_fOhm_m2": 1.19, "conductance_per_fOhm_m2": 0.544, "perfect_crystal's_ballistic_conductance_per_fOhm_m2": {"lower Ru": 1.67, "upper Al": 1.43}, "percent_of_channels_reflected": {"lower Ru": 67.5, "upper Al": 61.9}, "percent_that_must_reflect_for_want_of_a_channel_at_the_same_wavevector_of_this_cell": {"lower Ru": 19.0, "upper Al": 5.0}, "program's_estimate_of_the_k_sum's_error_in_the_conductance_percent": 0.7}}, "range_across_methods_as_percent_of_their_mean": 6.2, "what_it_adds_to_a_via_of_10_by_10_nm_in_r²SCAN_ohm": 11.5, "specific_resistance_if_the_join_scattered_every_electron_at_random_from_r²SCAN's_leads_fOhm_m2": 0.646}, "adhesion": {"lower Ru | upper Al": {"work_of_adhesion_J_m2": {"r²SCAN": 4.86, "PBEsol": 5.0, "RPBE": 4.13}, "work_functions_of_the_parted_faces_in_r²SCAN_eV": {"lower half": 4.86, "upper half": 4.06}}}, "with_copper_for_comparison": {"Cu(111) | Ru(0001)": {"specific_resistance_fOhm_m2": {"r²SCAN": 1.05, "PBEsol": 1.06, "LAK": 1.04}, "work_of_adhesion_J_m2": {"r²SCAN": 3.33, "PBEsol": 3.56, "RPBE": 2.57}}, "Cu(111) | Al(111)": {"specific_resistance_fOhm_m2": {"r²SCAN": 0.381, "PBEsol": 0.328, "LAK": 0.408}, "work_of_adhesion_J_m2": {"r²SCAN": 2.55, "PBEsol": 2.68, "RPBE": 1.96}}}, "bonds_and_charges_in_r²SCAN": {"lower Ru | upper Al": {"spacing_of_the_two_first_layers_A": 2.03, "their_ranges_of_heights_A": [0.0, 0.0], "pairs_of_the_two_materials": {"Ru-Al": {"shortest_A": 2.58, "within_3.19_A": {"per_nm2": 45.3, "mean_A": 2.59}}}, "atoms_at_the_interface": {"lower Ru": {"Ru": {"atoms": 4, "mean_bader_charge_e": -1.12}}, "upper Al": {"Al": {"atoms": 4, "mean_bader_charge_e": 1.2}}}}, "the leads' deeper relaxed planes": {"lower Ru": {"Ru": {"atoms": 8, "mean_bader_charge_e": 0.01}}, "upper Al": {"Al": {"atoms": 8, "mean_bader_charge_e": -0.04}}}, "net_bader_charge_e_per_nm2": {"lower Ru": -16.7, "upper Al": 16.7}}, "structure": {"about": "The relaxed slab. Its first 8 atoms and its next 8 are perfect crystal, which the lower and the upper lead continue.", "cell_A": [[5.5289, 0.0, 0.0], [-2.7644, 4.7881, 0.0], [0.0, 0.0, 33.0]], "atoms_A": [["Ru", 0.0, 0.0, 8.605], ["Ru", -1.382, 2.394, 8.605], ["Ru", 2.764, 0.0, 8.605], ["Ru", 1.382, 2.394, 8.605], ["Ru", -1.382, 3.99, 6.5], ["Ru", 0.0, 1.596, 6.5], ["Ru", 1.382, 3.99, 6.5], ["Ru", 2.764, 1.596, 6.5], ["Al", 4.144, 2.346, 24.009], ["Al", 1.38, 2.346, 24.009], ["Al", -0.003, 4.74, 24.009], ["Al", 2.762, 4.74, 24.009], ["Al", -0.003, 3.144, 26.354], ["Al", 2.762, 3.144, 26.354], ["Al", 4.144, 0.75, 26.354], ["Al", 1.38, 0.75, 26.354], ["Ru", -1.379, 3.993, 14.897], ["Ru", 0.004, 1.599, 14.897], ["Ru", 1.386, 3.993, 14.897], ["Ru", 2.768, 1.599, 14.897], ["Ru", 0.002, 0.004, 12.806], ["Ru", -1.381, 2.398, 12.806], ["Ru", 2.766, 0.004, 12.806], ["Ru", 1.384, 2.398, 12.806], ["Ru", -1.38, 3.994, 10.71], ["Ru", 0.002, 1.599, 10.71], ["Ru", 1.384, 3.994, 10.71], ["Ru", 2.767, 1.599, 10.71], ["Al", 0.001, -0.003, 16.932], ["Al", 2.766, -0.003, 16.932], ["Al", 1.384, 2.391, 16.932], ["Al", -1.381, 2.391, 16.932], ["Al", 1.383, 0.784, 19.292], ["Al", 4.147, 0.784, 19.292], ["Al", 2.765, 3.178, 19.292], ["Al", 0.001, 3.178, 19.292], ["Al", 2.762, 1.567, 21.644], ["Al", -0.002, 1.567, 21.644], ["Al", -1.384, 3.961, 21.644], ["Al", 1.38, 3.961, 21.644]]}, "run_times": ["r²SCAN relaxation of a bulk crystal, in our DFT code, 2 runs (1 to 2 atoms): 4 to 7 s each on 8 vCPUs (AMD EPYC).", "r²SCAN relaxation of the bulk crystals on their common plane lattice, in our DFT code (2 atoms): 14 s on 16 vCPUs (AMD EPYC).", "search for the stack's forms with the learned potentials PET-MAD-XS and PET-MAD, 2 runs (40 atoms): 173 to 231 s each on 16 vCPUs (AMD EPYC).", "r²SCAN relaxation of the stack, in our DFT code, 6 runs (40 atoms): 78 to 98 s each on 16 vCPUs (AMD EPYC).", "r²SCAN single point, in our DFT code (40 atoms): 23 s on one H200.", "r²SCAN relaxation of one of the parted halves, in our DFT code, 2 runs (20 atoms): 11 to 29 s each on 16 vCPUs (AMD EPYC).", "r²SCAN single point, in our DFT code, 2 runs (20 atoms): 50 to 275 s each on 16 vCPUs (AMD EPYC).", "PBEsol relaxation of a bulk crystal, in our DFT code, 2 runs (1 to 2 atoms): 4 to 10 s each on 8 vCPUs (AMD EPYC).", "PBEsol single point, in our DFT code, 2 runs (20 atoms): 39 to 106 s each on 16 vCPUs (AMD EPYC).", "RPBE relaxation of a bulk crystal, in our DFT code, 2 runs (1 to 2 atoms): 5 to 7 s each on 8 vCPUs (AMD EPYC).", "RPBE single point, in our DFT code, 2 runs (20 atoms): 30 to 95 s each on 16 vCPUs (AMD EPYC).", "PBEsol single point, in our DFT code (40 atoms): 13 s on one H200.", "RPBE single point, in our DFT code (40 atoms): 12 s on one H200.", "r²SCAN transmission in our DFT code, 2 runs (76 atoms): 30 to 80 s each on one H200.", "PBEsol transmission in our DFT code, 2 runs (76 atoms): 30 to 63 s each on one H200.", "LAK transmission in our DFT code, 2 runs (76 atoms): 39 to 92 s each on one H200."]}